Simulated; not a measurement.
{"formula": "Ge2TeSe", "space_group": "R-3m", "property": "phonon spectrum", "method": {"name": "harmonic phonons by finite displacements in r²SCAN", "program": "Our DFT code for the forces and phonopy 4.13 for the interpolation, with our own scripts for the force constants and sums", "known_error": "In our tests of r²SCAN, 11 of 136 crystals with a measured structure had an imaginary mode, and in 7 crystals whose lowest mode was at 20i to 73i cm⁻¹, VASP's lay within 9 cm⁻¹ of it."}, "notes": ["The force constants are from frozen waves at 8 distinct wavevectors, on a superlattice that is at least 16 Å across.", "The zone's boundary is listed only where a wave doubles the cell.", "The dispersion's lines are in the reciprocal axes of the conventional cell, and run from Γ up to the wave that doubles the primitive cell. A point with * is interpolated, which is least sure for the lowest branches, and can make a real mode imaginary. Without the LO–TO splitting, its longitudinal modes may be too low at ζ = 0, and any interpolated point is less sure.", "A negative frequency is an imaginary one.", "Wavevectors q are in the reciprocal axes of the conventional cell.", "The values leave out spin–orbit coupling.", "The remaining notes are on the crystal's structure and ground state.", "The ground state's two gaps alone don't show whether spin–orbit coupling has inverted the bands.", "With spin–orbit coupling a gap in r²SCAN is usually too narrow, unless the bands are inverted, so it needn't be nearer the real one than the gap without."], "caution": "Some of these results are doubtful; see the notes after them.", "structure": {"cell": {"a": 4.108, "c": 20.02}, "sites": [["Ge", "6c", 0, 0, 0.2447], ["Te", "3a", 0, 0, 0], ["Se", "3b", 0, 0, 0.5]], "relaxed_in": "r²SCAN", "starting_structure": "a calculated one from the Materials Project"}, "values": {"has_imaginary_modes": true, "most_imaginary_frequency_cm-1": -119, "most_imaginary_at": "Γ", "highest_frequency_cm-1": 189, "optical_frequencies_at_gamma_cm-1": [-119, -119, -110, 96, 96, 121, 121, 135, 169], "frequencies_at_zone_boundary_cm-1": {"q = (0, 1/2, 1)": [-72, -67, -54, 71, 71, 92, 95, 96, 122, 124, 134, 170], "q = (0, 0, 3/2)": [46, 46, 64, 64, 80, 96, 101, 101, 109, 109, 167, 172], "q = (1/2, 0, 1/2)": [54, 58, 60, 64, 88, 93, 98, 104, 105, 113, 134, 145]}, "dispersion_cm-1": {"(ζ, 0, 0)": {"ζ = 0": [-119, -119, -110, 0, 0, 0, 96, 96, 121, 121, 135, 169], "ζ = 3/8*": [-54, 45, 65, 72, 89, 94, 94, 101, 108, 124, 129, 171], "ζ = 3/4": [-73, -73, -32, 53, 55, 73, 86, 107, 118, 127, 138, 150], "ζ = 9/8*": [-39, 36, 56, 60, 69, 82, 88, 98, 105, 124, 140, 170], "ζ = 3/2": [-72, -67, -54, 71, 71, 92, 95, 96, 122, 124, 134, 170]}, "(ζ, ζ, 0)": {"ζ = 0": [-119, -119, -110, 0, 0, 0, 96, 96, 121, 121, 135, 169], "ζ = 1/6*": [1, 37, 51, 62, 66, 85, 93, 97, 116, 126, 134, 162], "ζ = 1/4": [-52, -46, -25, 70, 83, 85, 87, 112, 120, 123, 127, 151], "ζ = 1/3*": [-58, 34, 54, 70, 84, 85, 96, 105, 110, 125, 130, 148], "ζ = 1/2": [-72, -67, -54, 71, 71, 92, 95, 96, 122, 124, 134, 170]}, "(0, 0, ζ)": {"ζ = 0": [-119, -119, -110, 0, 0, 0, 96, 96, 121, 121, 135, 169], "ζ = 3/8*": [-107, -107, -87, 19, 19, 27, 92, 92, 123, 123, 127, 176], "ζ = 3/4*": [-72, -72, 39, 39, 49, 62, 83, 83, 115, 125, 125, 186], "ζ = 9/8*": [22, 22, 66, 66, 70, 77, 77, 102, 121, 121, 133, 186], "ζ = 3/2": [46, 46, 64, 64, 80, 96, 101, 101, 109, 109, 167, 172]}}, "density_of_states": {"bin_width_cm-1": 10, "percent_of_modes": [0, 1, 2, 2, 3, 5, 7, 9, 11, 9, 7, 9, 10, 2, 3, 3, 2, 1, 0], "percent_imaginary": 11.6}, "mean_frequency_cm-1": null, "zero_point_energy_meV_per_atom": null, "vibrational_entropy_J_per_K_mol_atoms": null, "isochoric_heat_capacity_J_per_K_mol_atoms": null}, "ground_state": {"method": "r²SCAN", "program": "our DFT code", "energy_above_hull_meV_per_atom": 97, "magnetic_order": "none"}, "notes_on_the_results": {"notes": ["With so small a gap the electrons are smeared by 0.15 eV, as a metal's are, which can put some of them across it.", "The band gap in r²SCAN is too small for Born charges, so the LO–TO splitting is left out near Γ, and the top of each band of modes may be too low. So may the highest frequency, and any gap between the bands may be too wide or not be real.", "There are imaginary modes at 4 of the 8 wavevectors that were calculated. The lowest calculated mode is 119i cm⁻¹ at Γ. It has 57% of its kinetic energy on Ge, 29% on Se and 15% on Te, and moves the atoms mostly perpendicular to c. So the crystal would distort at 0 K, unless zero-point motion prevents it. Heat can make such a structure stable, which harmonic phonons can't show.", "The sums over the modes don't count as values, since they need every mode to be real. With every imaginary mode, which is 11.6% of all, taken as a real one of the same size, the sums over the zone give a mean frequency of 89 cm⁻¹, a zero-point energy of 16.6 meV per atom, and at 298 K an entropy of 49.0 and a heat capacity of 24.5 J/(K·mol of atoms).", "The remaining notes are on the crystal's structure and ground state.", "In r²SCAN, a gap as narrow as this crystal's is often half the real one, or less."]}, "run_times": {"this_property": ["Our DFT code, r²SCAN single point (4 atoms, 2,048 k-points): 23 s on 4 vCPUs (AMD EPYC).", "Our DFT code, r²SCAN single point, 33 runs: from 18 s (4 atoms, 2,048 k-points) to 2.8 min (16 atoms, 512 k-points) on 16 vCPUs (AMD EPYC), summing to 44 min.", "phonopy, phonon spectrum and thermal properties from given force constants (4 atoms): 2 s on 4 vCPUs (AMD EPYC).", "phonopy, phonon density of states from given force constants (4 atoms): 2 s on 4 vCPUs (AMD EPYC).", "phonopy, phonon dispersion from given force constants (4 atoms): 2 s on 4 vCPUs (AMD EPYC).", "Together these used 12 vCPU-hours."]}}